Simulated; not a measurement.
{"formula": "V3Ni4As4", "space_group": "Pm", "property": "plasma frequency and Fermi velocity", "method": {"name": "r²SCAN", "program": "The DFT code and BoltzTraP2 26.3.1", "known_error": "In our tests on 28 metals, its plasma frequencies missed the measured ones by 13% in the median and were mostly too high, most of all in the magnets Fe and FeSn, at 1.7 and 2.6 times the measured."}, "notes": ["BoltzTraP2 interpolated the bands from 364 irreducible k-points. The sums over the Fermi surface are at 300 K, without spin–orbit coupling. The plasma frequency is Drude's, unscreened. All electrons are taken to have one mean free path λ, which isn't calculated. Correlations that make electrons heavier are left out.", "These are the figures of the magnetic order that is given, and can change much with that order.", "The remaining notes are on the crystal's structure and ground state.", "r²SCAN can give a metal moments that are too large, or that the real one lacks, and can choose the wrong order."], "values": {"plasma_frequency_eV": 1.73, "rms_fermi_velocity_1e5_m_per_s": 1.89, "resistivity_times_mean_free_path_1e-16_ohm_m2": 35.0, "lowest_plasma_frequency_eV": 1.19, "highest_plasma_frequency_eV": 2.2, "resistivity_times_mean_free_path_along_best_axis_1e-16_ohm_m2": 25.7, "resistivity_times_mean_free_path_along_worst_axis_1e-16_ohm_m2": 61.1, "spin_polarisation_of_current_percent": -22}, "structure": {"cell": {"a": 6.007, "b": 3.704, "c": 6.915, "beta": 90.89}, "sites": [["V", "1a", 0, 0, 0], ["V", "1a", 0.4902, 0, 0.1343], ["V", "1b", 0.5538, 0.5, 0.4947], ["Ni", "1a", 0.4009, 0, 0.7581], ["Ni", "1a", 0.8796, 0, 0.3747], ["Ni", "1b", 0.1792, 0.5, 0.252], ["Ni", "1b", 0.6608, 0.5, 0.8742], ["As", "1a", 0.2596, 0, 0.4463], ["As", "1a", 0.791, 0, 0.6941], ["As", "1b", 0.2678, 0.5, 0.921], ["As", "1b", 0.7862, 0.5, 0.1895]], "relaxed_in": "r²SCAN", "starting_structure": "a calculated one from the Open Quantum Materials Database"}, "ground_state": {"method": "r²SCAN", "program": "dft", "energy_above_hull_meV_per_atom": 0, "magnetic_order": "ferrimagnetic"}, "notes_on_the_results": {"notes": ["The plasma frequency is 2.20 eV along b, 1.65 at 11° from the normal to the bc plane and 1.19 at 11° from c, with a root mean square of 1.73.", "The resistivity times λ is 25.7 × 10⁻¹⁶ Ω m² along b, 32.9 at 11° from the normal to the bc plane and 61.1 at 11° from c, with a harmonic mean of 35.0.", "The mean plasma frequency is 1.08 eV for the majority spin and 1.35 eV for the minority spin, which add in squares. In these sums the two spins have 0.24 and 0.20 states per eV and atom, with root-mean-square velocities of 1.60 and 2.19 × 10⁵ m/s. With one relaxation time, the current's spin polarisation is 22%, in favour of the minority spin."]}, "run_times": {"this_property": ["r²SCAN single point with band energies, 3 runs (11 atoms, 588 k-points, spin-polarised): from 53 s (bands at 140 k-points) to 84 s (bands at 320 k-points) on 16 vCPUs (AMD EPYC), summing to 3.6 min.", "BoltzTraP2, band interpolation and Boltzmann transport, 2 runs (11 atoms): 4 s (11 bands, 140 irreducible k-points) and 5 s (12 bands, 364 irreducible k-points) on 4 vCPUs (Intel Xeon).", "Together these used 59 vCPU-minutes."]}}